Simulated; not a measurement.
{"formula": "Eu2Ru2O7", "space_group": "Fd-3m", "property": "relaxed structure and formation energy", "method": {"name": "r²SCAN", "program": "dft", "known_error": "On oxides and halides in our tests, it missed measured formation enthalpies by 0.07 eV per atom and volumes by 1% on average. Its competing phases and elements may have used any of our builds. Put on one zero, their energies agreed within 0.13 meV per atom in nine of ten, but about one magnetic run in fifty ended in another state."}, "notes": ["A learned potential took the relaxation's first steps, and DFT finished it. No distortion of lower symmetry was looked for, except any that an order of spins or orbitals brings, so the crystal may be unstable against one.", "The hull is built from a list of measured and predicted phases of these elements, in the same method. Most of those were relaxed by a learned potential and then loosely by DFT, which in a few left the potential's cell as it was.", "In our tests the cohesive energies of 22 transition metals missed by 0.4 eV per atom on average, and a compound carries its elements' errors in proportion.", "The states at the Fermi level are averaged over about 0.1 eV.", "A label such as O1 counts that element's sites, in the structure's order.", "The formation energy is relative to distorted bcc Eu (antiferromagnetic in r²SCAN), hcp Ru and O₂ molecules.", "Our list of phases has no other structure of this formula, so none was compared.", "r²SCAN can make the volume of a compound of divalent Eu 5% too small. It also binds trivalent Eu too weakly, by about 0.6 eV for each Eu atom beyond its usual error, in our test against measurement.", "The calculation leaves out spin–orbit coupling, which is strong on Ru, and can change or remove the moments, and with them the order and any gap.", "r²SCAN can give a metal moments that are too large, or that the real one lacks, and can choose the wrong order."], "caution": "Some of these results are doubtful; see the notes after them.", "structure": {"origin_choice": 2, "cell": {"a": 10.291}, "sites": [["Eu", "16c", 0, 0, 0], ["Ru", "16d", 0.5, 0.5, 0.5], ["O", "8a", 0.125, 0.125, 0.125], ["O", "48f", 0.4211, 0.125, 0.125]], "relaxed_in": "r²SCAN", "before_relaxation": {"source": "a calculated one from the Materials Project", "space_group": "Fd-3m", "origin_choice": 2, "cell": {"a": 10.32}, "sites": [["Eu", "16c", 0, 0, 0], ["Ru", "16d", 0.5, 0.5, 0.5], ["O", "8a", 0.125, 0.125, 0.125], ["O", "48f", 0.4234, 0.125, 0.125]]}}, "values": {"formation_energy_eV_per_atom": -2.158, "energy_above_hull_meV_per_atom": 0, "cohesive_energy_eV_per_atom": 5.51, "band_gap_eV": 0.0, "states_at_fermi_level_per_eV_per_atom": 0.99, "unenhanced_sommerfeld_coefficient_mJ_per_K2_per_mol_of_atoms": 2.34, "density_g_per_cm3": 7.53, "volume_Å3_per_atom": 12.38, "magnetic_order": "ferrimagnetic", "kind_of_order_is_decided_in_this_method": false, "net_moment_μB_per_formula_unit": 12.21, "dimensions_of_bonding": 3, "is_polar": false, "nearest_neighbours_Å": {"Ru–O": 1.99, "Eu–O": 2.23}, "neighbours": {"Eu": "8 O (2 at 2.23 and 6 at 2.53 Å, the nearest two 180° apart)", "Ru": "6 O at 1.99 Å [RuO₆ octahedron, angles 84 to 96°]", "O1": "4 Eu at 2.23 Å", "O2": "2 Ru at 1.99 Å (132° apart) and 2 Eu at 2.53 Å"}, "shortest_distances_of_other_pairs_Å": {"Eu–Eu": 3.64, "Eu–Ru": 3.64, "Ru–Ru": 3.64}, "lowest_mixture_of_other_formulas": [{"formula": "Eu5Ru2O12", "space_group": "C2/m", "share_of_atoms": 0.576, "formation_energy_eV_per_atom": -2.536, "structure_is_by_analogy": true}, {"formula": "RuO2", "space_group": "P4_2/mnm", "share_of_atoms": 0.273, "formation_energy_eV_per_atom": -1.193, "structure_is_from": "the Materials Project"}, {"formula": "EuRuO3", "space_group": "Pnma", "share_of_atoms": 0.151, "formation_energy_eV_per_atom": -2.174, "structure_is_by_analogy": true}], "energy_above_that_mixture_meV_per_atom": -43}, "measured": ["The measured Néel temperature of its Ru atoms is about 118 K, by magnetic susceptibility, on a powder (Muñoz Pérez et al., arXiv:1410.3275, 2014)."], "notes_on_the_results": {"notes": ["Through its 8 O, Eu shares edges with 6 Eu and 6 Ru. Through its 6 O, Ru shares edges with 6 Eu, and corners with 6 Ru (Ru–O–Ru 132°).", "The relaxed crystal is itself among the listed phases, one from the Materials Project, and the Materials Project or the COD lists a sample in its space group.", "Its Eu has a moment of about 6 μB, which marks it as trivalent, or nearly so. The real trivalent ion has no moment in its ground state, since its orbital moment, which is left out here, cancels its spin. r²SCAN also puts its one empty majority-spin 4f level at or just above the Fermi level, which closes any real gap or makes it far too narrow.", "The magnetic order is undecided, since the states that were compared may fill their orbitals differently.", "In its magnetic order, a distortion strains the crystal by up to 0.2% and shifts atoms by up to 0.04 Å, which is averaged out in the structure that is given. Before that averaging, half of Eu has 8 O (2 at 2.23, 2 at 2.53 and 4 at 2.54 Å) and half has 8 O (2 at 2.23, 2 at 2.51 and 4 at 2.54 Å).", "It has no gap, as the valence and conduction bands overlap, by at least 0.17 eV. r²SCAN puts europium's filled 4f states too high, which often closes a gap, and then makes its magnetic order unreliable. In that functional the crystal's electrons nearly fill whole bands, so the real one may well be a semiconductor."]}, "run_times": {"relaxation_and_ground_state": ["The learned potential PET-OMat, first guess at the structure, which DFT may not use (22 atoms): 12 s on 4 vCPUs (AMD EPYC).", "r²SCAN single point, 11 runs (22 atoms, spin-polarised): from 16 s to 31 s (both of those: 4×4×4 k-mesh, light settings) on 4 vCPUs (AMD EPYC), summing to 4.5 min.", "r²SCAN single point, 28 runs (spin-polarised): from 6 s (22 atoms, 5×5×5 k-mesh, light settings) to 28 s (22 atoms, 7×7×7 k-mesh) on 16 vCPUs (AMD EPYC), summing to 8.3 min.", "r²SCAN relaxation, 4 runs (22 atoms, 5×5×5 k-mesh, spin-polarised): from 18 s to 26 s (both of those: 6 steps) on 16 vCPUs (AMD EPYC), summing to 96 s.", "r²SCAN single point with band energies (22 atoms, 7×7×7 k-mesh, bands at 153 k-points, spin-polarised): 46 s on 16 vCPUs (AMD EPYC).", "Together these used 3.2 vCPU-hours."]}}